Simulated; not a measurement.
{"formula": "BaGe2P2", "space_group": "P4_2mc", "property": "point defect", "of": {"defect": "interstitial H"}, "method": {"name": "r²SCAN supercell at one k-point, searched from several starting structures in PBEsol, corrected for its size, and set against HSE06's band edges", "program": "VASP 6.6.1, with our DFT code for the band edges and the permittivity, and pydefect 0.10.1 for the correction", "known_error": "Hydrogen's levels were 0.07 eV from measured ones on average in eight semiconductors; formation energies were 0.5 eV off for Schottky and Frenkel pairs, nearly all in halides, and a like calculation of neutral oxygen vacancies was 0.8 eV off."}, "notes": ["Charges from +3 to −1 were calculated, in a supercell of 60 atoms whose images lie 10.8 Å apart. There, at one mean-value k-point, away from Γ, VASP relaxed 16 defect structures with PBEsol, and then, with r²SCAN, the best at each charge that the defect held. A relaxation stops, often at its first step in the second functional, once it is predicted to gain under 4 meV more in the first or 8 meV in the second, and that gain is counted. One that runs out of steps may have up to 50 meV left. The size correction (after Kumagai and Oba) uses a static permittivity of 16.9 to 19.1 by axis.", "H₂ is taken as no richer than at 1000 K and 1 bar, and all else is at 0 K.", "Only its likeliest places were calculated, so a lower one may have been missed. Only the nearest neighbours are listed, so longer bonds may be left out."], "structure": {"cell": {"a": 7.66, "c": 8.54}, "sites": [["Ba", "2a", 0, 0, 0], ["Ba", "2c", 0, 0.5, 0.0287], ["Ge", "4e", 0.1666, 0.5, 0.6174], ["Ge", "4e", 0.3321, 0.5, 0.369], ["P", "8f", 0.2349, 0.2503, 0.7588]], "relaxed_in": "r²SCAN", "starting_structure": "a measured one from the Crystallography Open Database"}, "values": {"host_band_gap_eV": 1.25, "stable_charges": [1, -1], "transition_levels": [{"charges": "+1/-1", "above_valence_band_eV": 0.94, "below_conduction_band_eV": 0.32}], "formation_energy_with_fermi_level_at_valence_band_top_eV": {"+1": 0.72, "-1": 2.6}, "formation_energy_with_fermi_level_in_mid_gap_eV": 1.35, "growth_for_these_energies": {"favours_the_defect": "most", "chemical_potentials_from_elements_at_0_K_eV": {"H": -0.71}, "in_equilibrium_with": ["H₂ gas at 1000 K and 1 bar"]}}, "ground_state": {"method": "r²SCAN", "program": "our DFT code", "energy_above_hull_meV_per_atom": 0, "magnetic_order": "none"}, "notes_on_the_results": {"notes": ["Aligned by the mean electrostatic potential, HSE06's valence-band top lies 0.25 eV below r²SCAN's, and its conduction-band bottom 0.20 eV above r²SCAN's, whose gap is 0.80 eV with the supercell's settings. Unless it is said below, a deep level stays put while those edges move, so its depth changes by that edge's shift.", "The level (+1/−1) takes more than one electron at once (negative U), and there the charge 0 lies 0.30 eV higher by a hydrogen-like estimate.", "At a charge of +1, it has 1 P at 1.40 Å. At a charge of −1, it has 1 Ge at 1.62 Å, and one Ge atom has moved 0.7 Å towards it.", "The remaining notes are on the crystal's structure and ground state.", "At its size, the gap in r²SCAN is typically 20 to 40% too narrow, by our tests, and can be under half the real one."]}, "run_times": {"this_property": ["Our DFT code, r²SCAN single point (20 atoms, 3×3×3 k-mesh): 14 s on 4 vCPUs (AMD EPYC).", "Our DFT code, HSE06 single point with band energies (20 atoms, 32 k-points, bands at 2 k-points): 2.1 min on 32 vCPUs (AMD EPYC).", "Our DFT code, r²SCAN single point with band energies (20 atoms, 54 k-points, bands at 4 k-points): 35 s on 4 vCPUs (AMD EPYC).", "Our DFT code, r²SCAN DFPT Γ-point phonons, permittivity and Born charges with their ground state (20 atoms, 48 k-points, 192-point k-mesh for the density and further k-points of its own for the field's response): 12 min on 4 vCPUs (Intel Xeon 6975P-C).", "pydefect, finite-size charge corrections, 16 runs: 2 to 5 s each on 4 vCPUs, summing to 46 s.", "Its runs, timed or not, include those on the perfect crystal, and any on an element, but not those behind its hull of competing phases."]}}